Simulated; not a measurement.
{"formula": "V3Au", "space_group": "Pm-3n", "property": "Bader charges", "method": {"name": "r²SCAN, with Bader's analysis of the density", "program": "our DFT code", "known_error": "In our tests on over 100 crystals, our DFT code's and VASP's mean charges of an element differed by 0.01 e in the median, and by about 0.3 e at most, in perchlorates, where our DFT code's match a calculation with all the electrons."}, "notes": ["A Bader charge is not an oxidation state: in a salt it's usually smaller, and in an alloy it also counts how the atoms share the space.", "Our own script averages the atoms' charges, and gives any maximum of the density on a bond between two like atoms of a non-metal or metalloid to those atoms.", "Electrons between the atoms, as in an electride, count as an atom's unless the density has a maximum there.", "The values leave out spin–orbit coupling.", "The remaining notes are on the crystal's structure and ground state.", "r²SCAN can give a metal moments that are too large, or that the real one lacks, and can choose the wrong order."], "caution": "The crystal's structure or ground state is in some doubt; see the notes after the results.", "structure": {"cell": {"a": 4.884}, "sites": [["V", "6c", 0.25, 0, 0.5], ["Au", "2a", 0, 0, 0]], "relaxed_in": "r²SCAN", "starting_structure": "a calculated one from the Materials Project"}, "values": {"mean_charges_e": {"V": 0.68, "Au": -2.04}, "mean_basin_volumes_Å3": {"V": 11.8, "Au": 22.9}}, "ground_state": {"method": "r²SCAN", "program": "our DFT code", "energy_above_hull_meV_per_atom": 0, "magnetic_order": "antiferromagnetic"}, "notes_on_the_results": {"notes": ["The remaining notes are on the crystal's structure and ground state.", "In its magnetic order, a distortion strains the crystal by up to 0.6%, which is averaged out in the structure that is given."]}, "run_times": {"this_property": ["Our DFT code, r²SCAN single point with Bader charges (8 atoms, 686 k-points, spin-polarised): 57 s on 4 vCPUs (AMD EPYC)."]}}